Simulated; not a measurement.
{"formula": "RbCaBr2Cl", "space_group": "P4/mbm", "property": "band gap", "method": {"name": "HSE06, without phonons or spin–orbit coupling, but for the values that name the coupling", "program": "dft"}, "notes": ["The change that spin–orbit coupling makes to the gap is from HSE06 made self-consistent with it."], "structure": {"cell": {"a": 7.864, "c": 5.389}, "sites": [["Rb", "2c", 0, 0.5, 0.5], ["Ca", "2a", 0, 0, 0], ["Br", "4g", 0.1956, 0.6956, 0], ["Cl", "2b", 0, 0, 0.5]], "relaxed_in": "r²SCAN+rVV10", "starting_structure": "a calculated one, made by putting other elements into a structure from the Materials Project or the Crystallography Open Database and relaxing it with the learned potential PET-OMat"}, "values": {"band_gap_eV": 5.93, "gap_type": "direct", "valence_top_at": "Γ", "conduction_bottom_at": "Γ", "least_direct_gap_eV": 5.93, "band_gap_with_spin_orbit_eV": 5.77, "least_direct_gap_with_spin_orbit_eV": 5.77}, "ground_state": {"method": "r²SCAN+rVV10", "program": "dft", "energy_above_hull_meV_per_atom": 23, "band_gap_eV": 5.3, "magnetic_order": "none"}, "notes_on_the_results": {"notes": ["The valence bands are as high at Z, to within 0.01 eV."], "on_the_method": {"known_error": "In our tests on ten ionic halides to which it gave 4 to 6 eV, HSE06 was 1.1 to 2.6 eV narrower than the measured band gap."}}, "run_times": {"this_property": ["HSE06 single point (10 atoms, 16 k-points): 4 s on 16 vCPUs (AMD EPYC).", "r²SCAN+SOC single point with band energies (10 atoms, 16 k-points, with a search for the band edges over many further k-points): 5 s on 16 vCPUs (AMD EPYC).", "HSE06 single point with band energies (10 atoms, 3×3×3 k-mesh, bands at 5 k-points): 15 s on 16 vCPUs (Intel Xeon).", "HSE06+SOC single point with band energies (10 atoms, 3×3×3 k-mesh, bands at 1 k-point): 33 s on 16 vCPUs (AMD EPYC).", "r²SCAN single point, 2 runs (10 atoms): 7 s (24 k-points) and 11 s (175 k-points) on 4 vCPUs (Intel Xeon).", "r²SCAN single point with band energies, 2 runs (10 atoms, 24 k-points): 14 s (bands at 13 k-points) and 16 s (bands at 39 k-points) on 4 vCPUs (Intel Xeon).", "Together these used 18 vCPU-minutes."]}}